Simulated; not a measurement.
{"film": "amorphous InGaZnO₄ (cooled at 270 K/ps)", "defect": "two H in an oxygen vacancy", "method": "Plane-wave PAW DFT in VASP 6.6.1, with the potentials In_d, Ga_d_GW, Zn, O and H, at 450 eV, in a periodic amorphous cell of about 72 metal atoms, made self-consistent at the one k-point (¼, ¼, ¼). Each run begins with a rough one in PBEsol, which in a charged cell gives a BRMIX warning, as it starts from neutral atoms. Every run is a single point at a structure that r²SCAN relaxed in our DFT code, in a cell that a learned potential had quenched. A defect's structure is a minimum from a search about one site. It needn't be the lowest there, nor its charge the stable one. The cell has one defect for about 100 O, and a uniform background cancels any charge. Its O are matched to the perfect film's by the least movement, which also names any vacant site, and a distance from the defect is from the nearest of that site and its H. r²SCAN and LAK are meta-GGAs, and HSE06 is a screened hybrid. A quadrupole coupling, as NMR sees it, is C_Q = eQV_zz/h, where V_zz is the largest principal value in size of the electric field gradient at the nucleus, with the atoms at rest and no spin. η is that tensor's asymmetry, from 0 to 1, and near 1 the sign of C_Q means little. Q is 2.85783 for ²H, −25.58 for ¹⁷O, 772 for ¹¹⁵In, 107 for ⁷¹Ga and 122 for ⁶⁷Zn, in mb (Pyykkö, Mol. Phys. 116, 1328, 2018), the last good to 8%. The cores are frozen, so their polarisation is left out. The atoms described are any H, any hydroxyl's O, the nearest metal to any H on metal and, where electrons are trapped, the nearby metal or pair of metals whose spheres gain most s electrons in r²SCAN. Beside an H, those must also match the metals that hold the electrons in our DFT code. If that leaves no O or no metal, the most changed one is added, which is that within 4 Å whose 1s level the defect moves most, up or down. In, Ga and Zn count as bonded to O within 2.65, 2.35 and 2.5 Å, and to H within 2.45, 2.2 and 2.25, and H to O within 1.3.", "film's_making": "The film is modelled by 8 cubic, periodic and stoichiometric cells of 168 atoms, with no surface and no hydrogen of their own. A learned potential cooled each from a melt, at 270 K/ps from 1,900 to 700 K, at no pressure. r²SCAN relaxed the cells to zero pressure, though a cube keeps a shear stress of about 1 GPa, and aged them: it put a vacancy (neutral, and +2) or a proton at each O, or a hydride beside each metal atom, relaxed, undid that and relaxed again, and kept any form that was over 0.04 eV lower with no O–O or metal–metal bond. A wider search can still find lower ones. A sputtered or ALD film isn't made so, and its structure may differ.", "known_errors": "Against PySCF's r²SCAN with all electrons in 11 small molecules, the gradients at In, Ga and Zn were on average 10 to 12% too small with the usual potentials, and 2 to 4% with semicore ones, which free the next s and p shells. With either they were about 4% too small at O, and 3% too large at H. In four cells of amorphous InGaZnO₄, semicore potentials raised In's by 10%, Ga's by 9% and Zn's by 4%. No value here is corrected for that. In five defects' cells with the usual potentials, a cutoff of 600 eV or four k-points moved an element's in r²SCAN by under 1% on average. No larger cell was tried, and no second code has repeated a film.", "lab_check": "Against seven measured couplings of Zn, Ga and O in crystalline oxides and hydroxides, r²SCAN's median miss was 20%, which misses our bar of 15%, LAK's 20% and HSE06's 18%. r²SCAN's were 20 to 26% too small at three Ga, 43% at the one Zn, and up to 17% too large at three O. With semicore potentials, which we tried afterwards, its median miss was 18%. We found none at In or H, or in a film.", "series": "Quadrupole couplings: pairs of H in oxygen vacancies in amorphous InGaZnO₄ (cooled at 270 K/ps)", "cell": {"name": "cell 7, site 73", "atoms_with_no_defect": "In24 Ga24 Zn24 O96", "side_Å": 12.9, "film's_density_g/cm³": 5.75}, "charge": "0", "hydrogen_is": "two H on metals", "metals_about_the_vacant_site_in_the_perfect_film": "In2Ga2", "atoms_within_4_Å_of_the_defect_or_described_below,_by_their_numbers_in_this_cell,_xyz_in_Å": "the vacant site: -0.34 0.02 -0.39; H 167: 0.00 0.00 0.00; H 168: 1.24 -0.67 2.16; Ga 34: 0.88 1.41 -0.39; Ga 39: 2.12 -2.06 1.60; In 10: 0.30 0.82 3.05; In 3: -1.15 -1.29 0.99; O 99: 0.87 0.44 -2.19; Ga 40: 0.28 -1.36 -2.21; O 127: 0.47 -2.74 1.10; O 98: -0.93 -2.28 -1.17; O 117: 3.11 -0.77 0.52; O 88: 1.29 -0.29 4.65; In 17: -2.37 1.46 -0.83; O 149: -2.80 -0.52 -0.14; O 86: 0.58 2.07 1.40; O 100: -0.48 2.57 -1.06; O 105: 2.50 -2.80 3.30; O 157: 3.14 1.22 2.80; O 164: -1.54 0.03 2.54; Ga 26: 2.99 0.36 4.46; Ga 25: 3.55 1.01 1.01; In 12: 1.16 -2.40 4.88; O 148: 2.68 1.89 -0.41; O 80: -2.46 0.65 -2.86; O 87: -2.48 2.64 0.92; O 125: 1.99 -2.14 -2.26; Ga 24: -0.50 -3.98 2.03; O 75: 3.22 -3.43 0.58; Zn 68: -2.99 -2.63 -1.05; Zn 51: 3.44 -0.97 -1.42; O 113: -0.43 -1.65 -3.91; In 2: -0.65 3.74 1.02", "nuclei": [{"nucleus": "²H of atom 167", "is": "an H on metal", "neighbours_(and_how_many_O_each_metal_has)": "Ga at 1.70 Å (4 O), In at 1.98 Å (5 O); nearest O at 2.39 and 2.56 Å", "C_Q_MHz": {"r²SCAN": 0.071, "LAK": 0.073, "HSE06": 0.074}, "η": {"r²SCAN": 0.07, "LAK": 0.07, "HSE06": 0.06}}, {"nucleus": "²H of atom 168", "is": "an H on metal", "neighbours_(and_how_many_O_each_metal_has)": "Ga at 1.74 Å (4 O), In at 1.97 Å (4 O); nearest O at 2.45 and 2.50 Å", "C_Q_MHz": {"r²SCAN": 0.068, "LAK": 0.071, "HSE06": 0.072}, "η": {"r²SCAN": 0.06, "LAK": 0.06, "HSE06": 0.05}}, {"nucleus": "¹⁷O of atom 99", "is": "the most changed O within 4 Å", "neighbours_(and_how_many_O_each_metal_has)": "Ga at 1.87 Å (4 O), Ga at 1.89 Å (4 O), Ga at 2.04 Å (4 O)", "from_the_defect_Å": 2.21, "in_the_perfect_film": "Ga at 1.80 Å (4 O), Ga at 1.95 Å (5 O), Ga at 1.99 Å (5 O)", "moved_from_there_Å": 0.24, "in_the_perfect_film_in_r²SCAN": {"C_Q_MHz": 4.5, "η": 0.41}, "C_Q_MHz": {"r²SCAN": 5.66, "LAK": 5.33, "HSE06": 5.83}, "η": {"r²SCAN": 0.41, "LAK": 0.44, "HSE06": 0.4}}, {"nucleus": "⁷¹Ga of atom 34", "is": "the nearest metal to an H on metal", "neighbours": "O at 1.87, 1.90, 1.94 and 2.04 Å; H at 1.70 Å; nearest metal Ga at 3.04 Å", "from_the_defect_Å": 1.7, "in_the_perfect_film": "O at 1.88, 1.90, 1.90, 1.99 and 2.00 Å; nearest metal Ga at 3.04 Å", "moved_from_there_Å": 0.17, "in_the_perfect_film_in_r²SCAN": {"C_Q_MHz": -17.0, "η": 0.97}, "C_Q_MHz": {"r²SCAN": 14.6, "LAK": 14.5, "HSE06": 15.3}, "η": {"r²SCAN": 0.61, "LAK": 0.63, "HSE06": 0.59}}, {"nucleus": "⁷¹Ga of atom 39", "is": "the nearest metal to an H on metal", "neighbours": "O at 1.85, 1.89, 1.95 and 2.03 Å; H at 1.74 Å; nearest metal Ga at 2.88 Å", "from_the_defect_Å": 1.74, "in_the_perfect_film": "O at 1.83, 1.86, 1.89 and 1.91 Å; nearest metal Ga at 2.84 Å", "moved_from_there_Å": 0.22, "in_the_perfect_film_in_r²SCAN": {"C_Q_MHz": 18.3, "η": 0.59}, "C_Q_MHz": {"r²SCAN": -5.7, "LAK": -5.5, "HSE06": -5.9}, "η": {"r²SCAN": 0.81, "LAK": 0.84, "HSE06": 0.78}}], "other_atoms_within_4_Å": {"columns": "the atom (and its neighbours), its distance from the defect in Å, C_Q in MHz in the perfect film in r²SCAN, the same here in r²SCAN, LAK and HSE06, and η here in r²SCAN", "rows": ["In 10 (4 O and 1 H, was 4 O) 1.97 189 -82 -81 -86 0.64", "In 3 (5 O and 1 H, was 6 O) 1.98 109 -133 -132 -143 0.93", "Ga 40 (4 O, was 5 O) 2.36 16.1 -15.1 -15.1 -15.7 0.56", "O 127 (InGa2) 2.45 5.05 4.38 4.11 4.56 0.64", "O 98 (InGaZn2) 2.50 3.57 4.90 4.72 5.03 0.93", "O 117 (Ga3Zn, was Ga2Zn) 2.50 5.01 3.72 3.54 3.84 0.83", "O 88 (In2Ga) 2.52 5.58 4.68 4.38 4.85 0.30", "In 17 (5 O, was 6 O) 2.53 -135 -167 -165 -176 0.24", "O 149 (In2GaZn) 2.53 2.98 4.18 3.95 4.41 0.55", "O 86 (In2Ga) 2.56 5.28 5.22 4.87 5.44 0.24", "O 100 (In2Ga2) 2.65 3.15 4.46 4.24 4.58 0.48", "O 105 (In2Ga) 2.73 4.41 4.66 4.36 4.82 0.65", "O 157 (Ga2Zn) 2.75 4.55 -4.24 -4.02 -4.44 0.84", "O 164 (In2Zn) 2.89 6.04 5.92 5.40 6.20 0.26", "Ga 26 (4 O) 3.08 14.4 15.6 15.6 16.4 0.34", "Ga 25 (4 O) 3.08 20.1 14.6 14.6 15.1 0.53", "In 12 (5 O) 3.23 222 -236 -233 -251 0.98", "O 148 (InGa2) 3.30 5.57 5.81 5.55 5.99 0.19", "O 80 (In3Zn) 3.32 2.02 1.81 1.69 1.84 0.87", "O 87 (In2Ga) 3.63 5.17 5.01 4.66 5.24 0.34", "O 125 (InGaZn2) 3.69 2.43 2.65 2.58 2.74 0.49", "Ga 24 (4 O) 3.74 20.1 13.1 13.0 13.4 0.89", "O 75 (InGa2Zn) 3.75 -2.59 -2.69 -2.61 -2.72 0.49", "Zn 68 (5 O) 3.80 -6.5 9.1 9.3 9.2 0.83", "Zn 51 (4 O) 3.84 18.2 -19.3 -19.6 -20.0 0.85", "O 113 (GaZn3) 3.90 -2.41 2.51 2.40 2.59 0.74", "In 2 (6 O) 3.93 185 246 242 257 0.43"]}, "run_times": ["r²SCAN ground state, with core levels and field gradients, in VASP, 2 runs (168 to 169 atoms): 472 to 680 s each on 16 vCPUs (AMD EPYC, Intel Xeon).", "LAK ground state, with core levels and field gradients, in VASP (169 atoms): 749 s on 16 vCPUs (Intel Xeon).", "HSE06 ground state, with core levels and field gradients, in VASP (169 atoms): 2,503 s on 16 vCPUs (Intel Xeon)."]}